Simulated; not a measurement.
{"formula": "CaInF3", "space_group": "R3m", "property": "band gap under pressure", "method": {"name": "r²SCAN, from cells of slightly less and more volume with the shape and atoms relaxed, at 0 K", "program": "dft", "known_error": "In our tests of r²SCAN on nine mostly stiff crystals without moments, the gap's dE/d ln V was on average 1.0 eV from the measured one and its dE/dP 7 meV per GPa, though a soft crystal's error per GPa can be many times that."}, "notes": ["The remaining notes are on the crystal's structure and ground state.", "The gap of a halide in r²SCAN is typically 25 to 35% too narrow, by our tests."], "caution": "Some of these results are doubtful; see the notes after them.", "values": {"gap_slope_with_pressure_meV_per_GPa": -25.7, "gap_slope_with_log_volume_eV": 0.82, "least_direct_gap_slope_with_log_volume_eV": 0.75, "hydrostatic_bulk_modulus_GPa": 31.9}, "structure": {"cell": {"a": 6.429, "c": 7.362}, "sites": [["Ca", "3a", 0, 0, 0], ["In", "3a", 0, 0, 0.4591], ["F", "9b", 0.188, 0.812, 0.8898]], "relaxed_in": "r²SCAN", "starting_structure": "a calculated one from the Alexandria database"}, "ground_state": {"method": "r²SCAN", "program": "dft", "energy_above_hull_meV_per_atom": 104, "band_gap_eV": 3.43, "magnetic_order": "none"}, "notes_on_the_results": {"notes": ["With 2% less and more volume (steps of 0.02 in ln V), and the shape and atoms relaxed, the pressure changes by +0.65 and −0.62 GPa, which is a bulk modulus of 31.9 GPa. Each 1% of volume changes a by 0.04% and c by 0.91%.", "The r²SCAN gap changes by −14 meV when squeezed and by +19 meV when stretched, so dE/d ln V is 0.82 eV and dE/dP is −25.7 meV per GPa.", "The least direct gap changes by −13 meV when squeezed and by +17 meV when stretched, so its dE/d ln V is 0.75 eV and its dE/dP is −23.4 meV per GPa.", "A slope of under 1 eV in the volume is within the method's error, so even its sign is unsure."]}, "run_times": {"this_property": ["r²SCAN relaxation in a fixed cell, 5 runs (5 atoms, 500 k-points): from 10 s (2 steps) to 24 s (4 steps) on 4 vCPUs (Intel Xeon), summing to 81 s.", "r²SCAN single point with band energies, 3 runs (5 atoms, bands at 36 k-points): from 5 s (5×5×5 k-mesh) to 5 s (108 k-points) on 4 vCPUs (Intel Xeon), summing to 15 s.", "Together these used 6.4 vCPU-minutes."]}}